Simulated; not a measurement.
{"formula": "PbYAgF6", "space_group": "P-31c", "property": "refractive index and optical absorption", "method": {"name": "r²SCAN by independent particles, moved to HSE06's gap, without excitons, local fields, phonons or spin–orbit coupling", "program": "dft", "known_error": "In our tests on 54 crystals with direct gaps over 1.2 eV, it missed the refractive index measured below the gap by 3% on average, while Abbe numbers were about a quarter too high, and absorption near the edge was often only half the measured."}, "notes": ["If p, d or f levels of Pb form a band edge, spin–orbit coupling mixes them, which can brighten a weak or forbidden transition, though not one that parity forbids, and can shrink the spread between polarisations.", "The onsets share the error of HSE06's gap. In our tests on ten halides of Tl or Pb, HSE06 without spin–orbit coupling missed the measured gap by 0.3 eV on average, either way.", "In our tests on five halides of Tl or Pb, HSE06's gap with the coupling was 0.4 to 1.0 eV narrower than the measured one.", "The remaining notes are on the crystal's structure and ground state.", "r²SCAN puts Cu's and Ag's filled d levels too high, so such a compound's gap is typically 1 to 2 eV too narrow, and can close.", "With spin–orbit coupling a gap in r²SCAN is usually too narrow, so it needn't be nearer the real one than the gap without."], "caution": "Some of these results are doubtful; see the notes after them.", "structure": {"cell": {"a": 6.024, "c": 10.226}, "sites": [["Ag", "2c", "1/3", "2/3", 0.25], ["Pb", "2b", 0, 0, 0], ["Y", "2d", "2/3", "1/3", 0.25], ["F", "12i", 0.0358, 0.3578, 0.6334]], "relaxed_in": "r²SCAN", "starting_structure": "a calculated one from the Alexandria database"}, "values": {"refractive_index_at_long_wavelengths": 1.58, "electronic_permittivity": 2.5, "refractive_index_at_589_nm": 1.6, "refractive_index_at_589_nm_by_polarisation": {"across c": 1.6, "along c": 1.59}, "birefringence_at_long_wavelengths": 0.017, "birefringence_at_589_nm": 0.017, "abbe_number": 50, "onset_of_direct_absorption_at_1_per_μm_eV": 5.62, "onset_above_band_gap_eV": 0.5, "onset_of_direct_absorption_at_10_per_μm_eV": 6.74, "direct_absorption_at_589_nm_per_μm": 0, "efficiency_of_an_ideal_solar_cell_0.5_μm_thick_by_direct_absorption_percent": 0.0}, "ground_state": {"method": "r²SCAN", "program": "dft", "energy_above_hull_meV_per_atom": 123, "magnetic_order": "none"}, "notes_on_the_results": {"notes": ["Every transition is moved up by 1.48 eV, which makes the least direct gap 5.37 eV, as in HSE06. The band gap in HSE06 is 5.13 eV, and without phonons nothing is absorbed between the two.", "The transition across r²SCAN's least direct gap, at Γ, is forbidden or nearly so: its Kane energy 2|p|²/m is under 0.01 eV. The first transition at that point whose mean Kane energy is 1 eV or more lies 0.98 eV higher.", "Some polarisation reaches 1 per μm at 5.57 eV, and at 5.65 eV all of them do, a spread of 0.08 eV. By axis, it is first reached at 5.65 eV across c and 5.57 eV along c.", "Up to 12 eV, the mean ε₂, smoothed by 0.1 eV, has peaks of 0.41 at 5.9 eV, 2.2 at 7.3 eV, 4.0 at 9.0 eV and 3.1 at 11.5 eV.", "Spin–orbit coupling, which is left out, narrows the least direct gap by 0.31 eV, and may move the onsets by as much."]}, "run_times": {"this_property": ["HSE06 single point with band energies (18 atoms, 18 k-points, bands at 4 k-points): 42 s on 16 vCPUs (Intel Xeon).", "r²SCAN single point with independent-particle optics (18 atoms, 75 k-points, 160 bands, k·p interpolation between the k-points): 73 s on 4 vCPUs (Intel Xeon).", "r²SCAN single point with independent-particle optics (18 atoms, 75 k-points, 1 k-point for the optics, 45 empty bands): 18 s on 4 vCPUs (Intel Xeon).", "Together these used 17 vCPU-minutes."]}}